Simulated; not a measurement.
{"formula": "C5H8N4O3", "space_group": "P2_1", "property": "band gap under pressure", "method": {"name": "r²SCAN+rVV10, from cells of slightly less and more volume with the shape and atoms relaxed, at 0 K", "program": "dft", "known_error": "In our tests of r²SCAN on nine mostly stiff crystals without moments, the gap's dE/d ln V was on average 1.0 eV from the measured one and its dE/dP 7 meV per GPa, though a soft crystal's error per GPa can be many times that."}, "notes": ["Its molecules, chains or layers are only weakly bound to one another, so the modulus, and any slope per GPa, is rough.", "The remaining notes are on the crystal's structure and ground state.", "In a crystal of molecules, the gap in r²SCAN+rVV10 was typically 35 to 45% narrower than by G₀W₀ in our tests."], "caution": "The crystal's structure or ground state is in some doubt; see the notes after the results.", "values": {"gap_slope_with_pressure_meV_per_GPa": -146, "gap_slope_with_log_volume_eV": 2.11, "least_direct_gap_slope_with_log_volume_eV": 2.34, "hydrostatic_bulk_modulus_GPa": 14.5}, "structure": {"cell": {"a": 3.525, "b": 9.967, "c": 10.132, "beta": 93.22}, "sites": [["C", "2a", -0.0106, 0, 0.3448], ["C", "2a", 0.0779, 0.1364, 0.3458], ["C", "2a", 0.1571, 0.6556, 0.8808], ["C", "2a", 0.1792, 0.4449, 0.7692], ["C", "2a", 0.2553, 0.5205, 0.8829], ["H", "2a", 0.0538, 0.9412, 0.4327], ["H", "2a", 0.0801, 0.8294, 0.9802], ["H", "2a", 0.0646, 0.3103, 0.2322], ["H", "2a", 0.2657, 0.7007, 0.0755], ["H", "2a", 0.2502, 0.3391, 0.7695], ["H", "2a", 0.3355, 0.1487, 0.5291], ["H", "2a", 0.3876, 0.4786, 0.9723], ["H", "2a", 0.3291, 0.2974, 0.4379], ["O", "2a", 0.1236, 0.4768, 0.1868], ["O", "2a", 0.3759, 0.6616, 0.2624], ["O", "2a", 0.4606, 0.4776, 0.3737], ["N", "2a", -0.0004, 0.2089, 0.2334], ["N", "2a", 0.2194, 0.7407, 0.9835], ["N", "2a", 0.2308, 0.2028, 0.4506], ["N", "2a", 0.3204, 0.539, 0.2745]], "relaxed_in": "r²SCAN+rVV10", "starting_structure": "a measured one from the Crystallography Open Database"}, "ground_state": {"method": "r²SCAN+rVV10", "program": "dft", "energy_above_hull_meV_per_atom": 312, "band_gap_eV": 2.64, "magnetic_order": "none"}, "notes_on_the_results": {"notes": ["With 2% less and more volume (steps of 0.02 in ln V), and the shape and atoms relaxed, the pressure changes by +0.31 and −0.27 GPa, which is a bulk modulus of 14.5 GPa. Each 1% of volume changes a by 0.56%, b by 0.21% and c by 0.24%, and the angles too.", "The r²SCAN+rVV10 gap changes by −43 meV when squeezed and by +42 meV when stretched, so dE/d ln V is 2.11 eV and dE/dP is −145.8 meV per GPa.", "The least direct gap changes by −48 meV when squeezed and by +45 meV when stretched, so its dE/d ln V is 2.34 eV and its dE/dP is −161.7 meV per GPa.", "The remaining notes are on the crystal's structure and ground state.", "The crystal's relaxation moved far from the starting structure.", "Its volume ends 8% smaller than in the measured structure from which it began. The calculation leaves out thermal and zero-point expansion."]}, "run_times": {"this_property": ["r²SCAN+rVV10 relaxation in a fixed cell, 9 runs (40 atoms, 108 k-points): from 20 s (4 steps) to 78 s (8 steps) on 16 vCPUs, summing to 6.3 min.", "r²SCAN+rVV10 single point with band energies, 3 runs (40 atoms, 32 k-points, bands at 24 k-points): 13 to 17 s each on 16 vCPUs (Intel Xeon), summing to 44 s.", "Together these used 1.9 vCPU-hours."]}}